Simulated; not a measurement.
{"material": "amorphous Sc₀.₆Sr₀.₄O₀.₇₉N₀.₃₄ on 4H-SiC", "family": "amorphous insulators on GaN and silicon carbide", "design": {"channel": "4H-SiC", "host": "Sc", "guest": "Sr", "share": 0.4, "nitrogen": 0.3}, "what": "one periodic stack of amorphous Sc₀.₆Sr₀.₄O₀.₇₉N₀.₃₄ and 4H-SiC(0001), with two interfaces", "formula": "Sc30Sr20C120H24N20O47Si120", "method": "Quenched from the melt with the learned potential PET-MAD, and partly relaxed in r²SCAN with the channel's inner planes held. The barriers use this stack's line-up, HSE06 edges for the channel, and dielectric-dependent PBE0 edges for the vibrating glass. The channel is two mirrored halves, whose backs are capped with hydrogen and face each other across a gap.", "check_against_measurements": {"summary": "Barriers for holes were compared with 18 photoemission values from three groups, mostly of simple oxides on GaN. A change of insulator within one group's values was 0.63 eV off, against 1.03 eV for predicting no change, but among the metal oxides alone it was hardly better than predicting no change. Barriers for electrons failed the same check (1.6 eV off, no better than no change), and oxynitrides, the interface's own dipole and the other properties are unchecked.", "properties": {"barrier for holes": {"bar": "missed, with an error in a change of 0.63 eV, where 0.5 was allowed and predicting no change gives 1.03", "least_change_taken_as_resolved": "0.65 eV"}}, "failed": {"barrier for electrons": "an error in a change of 1.63 eV, against a bar of 0.50 and 1.60 for predicting no change"}}, "known_limit": "Against 12 measured cases on GaN and SiC, ten of this method's conduction edges were within about 0.8 eV, as often high as low. MgO's was about 3 eV too low, and that of an oxide of Al and Ti 1.5 eV too high. So a change in the barrier for electrons between insulators was no better than predicting none.", "caveats": ["By our own rule, a cell is partly crystallised if its cations' strongest Bragg peak is over half a perfect crystal's. Glassy ones have 0.15 to 0.4 of it, and some lie between.", "The hybrid's gaps of these glasses can miss those of real films by about 2 eV either way. Silica's is 9.9 eV against a measured 8.9 (Afanas'ev and Stesmans, 2000), and MgO's barriers on GaN are 2.3 eV for holes and 0.1 for electrons, against a measured 1.2 and 2.8 (Supardan and colleagues, 2019)."], "quench_ps": 13.8, "partly_crystallised": false, "strongest_bragg_peak_of_the_cations": 0.218, "barriers_ev": {"electrons": -0.441, "holes": 0.894}, "r2scan_gap_at_one_k_point_ev": 1.087, "largest_force_left_ev_angstrom": 0.062, "structure_from_learned_potential": {"lattice_angstrom": [[9.228, 5.328, 0.0], [-9.228, 5.328, 0.0], [0.0, 0.0, 51.248]], "sites_fractional": [["Si", 0.0046, 0.5065, 0.5348], ["Si", 0.1719, 0.8369, 0.5341], ["Si", 0.0043, 0.0023, 0.5364], ["Si", 0.1593, 0.3253, 0.5372], ["Si", 0.3344, 0.6674, 0.5349], ["Si", 0.3413, 0.1718, 0.5356], ["Si", 0.4956, 0.5034, 0.5358], ["Si", 0.6778, 0.8413, 0.5356], ["Si", 0.4958, 0.995, 0.5345], ["Si", 0.6702, 0.3437, 0.5361], ["Si", 0.83, 0.6663, 0.5254], ["Si", 0.8332, 0.1712, 0.5384], ["C", 0.171, 0.6711, 0.522], ["C", 0.3344, 0.002, 0.5219], ["C", 0.1694, 0.1656, 0.5232], ["C", 0.3281, 0.4978, 0.5232], ["C", 0.5037, 0.8328, 0.5228], ["C", 0.5034, 0.3409, 0.5226], ["C", 0.6636, 0.6676, 0.5217], ["C", 0.841, 0.0082, 0.5233], ["C", 0.6643, 0.1688, 0.5243], ["C", 0.8362, 0.502, 0.5213], ["C", 0.0006, 0.8341, 0.5228], ["C", 0.9987, 0.3354, 0.5236], ["Si", 0.1681, 0.6672, 0.4855], ["Si", 0.334, 0.0007, 0.4855], ["Si", 0.1668, 0.167, 0.4863], ["Si", 0.3316, 0.4987, 0.4862], ["Si", 0.5008, 0.8334, 0.4859], ["Si", 0.5001, 0.3343, 0.486], ["Si", 0.6645, 0.6664, 0.4847], ["Si", 0.8352, 0.003, 0.4864], ["Si", 0.6661, 0.1669, 0.4867], ["Si", 0.8333, 0.4986, 0.4845], ["Si", 0.0011, 0.8349, 0.4849], ["Si", 0.9998, 0.3331, 0.4866], ["C", 0.1667, 0.5, 0.4734], ["C", 0.3333, 0.8333, 0.4734], ["C", 0.1667, 1.0, 0.4734], ["C", 0.3333, 0.3333, 0.4734], ["C", 0.5, 0.6667, 0.4734], ["C", 0.5, 0.1667, 0.4734], ["C", 0.6667, 0.5, 0.4734], ["C", 0.8333, 0.8333, 0.4734], ["C", 0.6667, 1.0, 0.4734], ["C", 0.8333, 0.3333, 0.4734], ["C", 0.0, 0.6667, 0.4734], ["C", 0.0, 0.1667, 0.4734], ["Si", 0.1667, 0.5, 0.4365], ["Si", 0.3333, 0.8333, 0.4365], ["Si", 0.1667, 1.0, 0.4365], ["Si", 0.3333, 0.3333, 0.4365], ["Si", 0.5, 0.6667, 0.4365], ["Si", 0.5, 0.1667, 0.4365], ["Si", 0.6667, 0.5, 0.4365], ["Si", 0.8333, 0.8333, 0.4365], ["Si", 0.6667, 1.0, 0.4365], ["Si", 0.8333, 0.3333, 0.4365], ["Si", 0.0, 0.6667, 0.4365], ["Si", 0.0, 0.1667, 0.4365], ["C", 0.1667, 0.6667, 0.4242], ["C", 0.3333, 0.0, 0.4242], ["C", 0.1667, 0.1667, 0.4242], ["C", 0.3333, 0.5, 0.4242], ["C", 0.5, 0.8333, 0.4242], ["C", 0.5, 0.3333, 0.4242], ["C", 0.6667, 0.6667, 0.4242], ["C", 0.8333, 0.0, 0.4242], ["C", 0.6667, 0.1667, 0.4242], ["C", 0.8333, 0.5, 0.4242], ["C", 0.0, 0.8333, 0.4242], ["C", 0.0, 0.3333, 0.4242], ["Si", 0.1667, 0.6667, 0.3873], ["Si", 0.3333, 0.0, 0.3873], ["Si", 0.1667, 0.1667, 0.3873], ["Si", 0.3333, 0.5, 0.3873], ["Si", 0.5, 0.8333, 0.3873], ["Si", 0.5, 0.3333, 0.3873], ["Si", 0.6667, 0.6667, 0.3873], ["Si", 0.8333, 0.0, 0.3873], ["Si", 0.6667, 0.1667, 0.3873], ["Si", 0.8333, 0.5, 0.3873], ["Si", 0.0, 0.8333, 0.3873], ["Si", 0.0, 0.3333, 0.3873], ["C", 1.0, 0.5, 0.3752], ["C", 0.1667, 0.8333, 0.3752], ["C", 0.0, 0.0, 0.3752], ["C", 0.1667, 0.3333, 0.3752], ["C", 0.3333, 0.6667, 0.3752], ["C", 0.3333, 0.1667, 0.3752], ["C", 0.5, 0.5, 0.3752], ["C", 0.6667, 0.8333, 0.3752], ["C", 0.5, 1.0, 0.3752], ["C", 0.6667, 0.3333, 0.3752], ["C", 0.8333, 0.6667, 0.3752], ["C", 0.8333, 0.1667, 0.3752], ["Si", 1.0, 0.5, 0.3382], ["Si", 0.1667, 0.8333, 0.3382], ["Si", 0.0, 0.0, 0.3382], ["Si", 0.1667, 0.3333, 0.3382], ["Si", 0.3333, 0.6667, 0.3382], ["Si", 0.3333, 0.1667, 0.3382], ["Si", 0.5, 0.5, 0.3382], ["Si", 0.6667, 0.8333, 0.3382], ["Si", 0.5, 1.0, 0.3382], ["Si", 0.6667, 0.3333, 0.3382], ["Si", 0.8333, 0.6667, 0.3382], ["Si", 0.8333, 0.1667, 0.3382], ["C", 0.1667, 0.6667, 0.3259], ["C", 0.3333, 0.0, 0.3259], ["C", 0.1667, 0.1667, 0.3259], ["C", 0.3333, 0.5, 0.3259], ["C", 0.5, 0.8333, 0.3259], ["C", 0.5, 0.3333, 0.3259], ["C", 0.6667, 0.6667, 0.3259], ["C", 0.8333, 0.0, 0.3259], ["C", 0.6667, 0.1667, 0.3259], ["C", 0.8333, 0.5, 0.3259], ["C", 0.0, 0.8333, 0.3259], ["C", 0.0, 0.3333, 0.3259], ["H", 0.1667, 0.6667, 0.305], ["H", 0.3333, 0.0, 0.305], ["H", 0.1667, 0.1667, 0.305], ["H", 0.3333, 0.5, 0.305], ["H", 0.5, 0.8333, 0.305], ["H", 0.5, 0.3333, 0.305], ["H", 0.6667, 0.6667, 0.305], ["H", 0.8333, 0.0, 0.305], ["H", 0.6667, 0.1667, 0.305], ["H", 0.8333, 0.5, 0.305], ["H", 0.0, 0.8333, 0.305], ["H", 0.0, 0.3333, 0.305], ["Si", 0.9979, 0.4988, 0.9988], ["Si", 0.1647, 0.8385, 0.9991], ["Si", 0.9976, 0.0004, 0.0069], ["Si", 0.1637, 0.3341, 0.9984], ["Si", 0.333, 0.667, 0.0], ["Si", 0.3379, 0.1686, 0.9995], ["Si", 0.4992, 0.5018, 0.9978], ["Si", 0.6658, 0.8373, 0.9983], ["Si", 0.4978, 0.9994, 0.0002], ["Si", 0.6633, 0.3323, 0.0002], ["Si", 0.8307, 0.6632, 0.9986], ["Si", 0.8355, 0.1714, 0.9992], ["C", 0.1645, 0.6692, 0.0111], ["C", 0.3318, 0.0007, 0.0125], ["C", 0.1678, 0.1671, 0.0118], ["C", 0.3318, 0.4997, 0.0118], ["C", 0.4997, 0.8337, 0.0123], ["C", 0.4993, 0.3356, 0.0124], ["C", 0.6671, 0.6696, 0.0109], ["C", 0.8318, 0.0027, 0.0124], ["C", 0.6659, 0.1664, 0.0119], ["C", 0.832, 0.4993, 0.012], ["C", 0.9965, 0.8315, 0.0121], ["C", 0.9998, 0.3352, 0.0124], ["Si", 0.1664, 0.6669, 0.0485], ["Si", 0.3334, 0.0001, 0.0491], ["Si", 0.1678, 0.1678, 0.0495], ["Si", 0.3332, 0.5001, 0.0486], ["Si", 0.4998, 0.8328, 0.0489], ["Si", 0.5001, 0.334, 0.0489], ["Si", 0.6661, 0.6666, 0.0482], ["Si", 0.8322, 0.0004, 0.0497], ["Si", 0.6667, 0.167, 0.0489], ["Si", 0.8328, 0.4996, 0.0488], ["Si", 0.9993, 0.832, 0.0496], ["Si", 0.0002, 0.3344, 0.0488], ["C", 0.1667, 0.5, 0.0613], ["C", 0.3333, 0.8333, 0.0613], ["C", 0.1667, 1.0, 0.0613], ["C", 0.3333, 0.3333, 0.0613], ["C", 0.5, 0.6667, 0.0613], ["C", 0.5, 0.1667, 0.0613], ["C", 0.6667, 0.5, 0.0613], ["C", 0.8333, 0.8333, 0.0613], ["C", 0.6667, 1.0, 0.0613], ["C", 0.8333, 0.3333, 0.0613], ["C", 0.0, 0.6667, 0.0613], ["C", 0.0, 0.1667, 0.0613], ["Si", 0.1667, 0.5, 0.0983], ["Si", 0.3333, 0.8333, 0.0983], ["Si", 0.1667, 1.0, 0.0983], ["Si", 0.3333, 0.3333, 0.0983], ["Si", 0.5, 0.6667, 0.0983], ["Si", 0.5, 0.1667, 0.0983], ["Si", 0.6667, 0.5, 0.0983], ["Si", 0.8333, 0.8333, 0.0983], ["Si", 0.6667, 1.0, 0.0983], ["Si", 0.8333, 0.3333, 0.0983], ["Si", 0.0, 0.6667, 0.0983], ["Si", 0.0, 0.1667, 0.0983], ["C", 0.1667, 0.6667, 0.1106], ["C", 0.3333, 0.0, 0.1106], ["C", 0.1667, 0.1667, 0.1106], ["C", 0.3333, 0.5, 0.1106], ["C", 0.5, 0.8333, 0.1106], ["C", 0.5, 0.3333, 0.1106], ["C", 0.6667, 0.6667, 0.1106], ["C", 0.8333, 0.0, 0.1106], ["C", 0.6667, 0.1667, 0.1106], ["C", 0.8333, 0.5, 0.1106], ["C", 0.0, 0.8333, 0.1106], ["C", 0.0, 0.3333, 0.1106], ["Si", 0.1667, 0.6667, 0.1474], ["Si", 0.3333, 0.0, 0.1474], ["Si", 0.1667, 0.1667, 0.1474], ["Si", 0.3333, 0.5, 0.1474], ["Si", 0.5, 0.8333, 0.1474], ["Si", 0.5, 0.3333, 0.1474], ["Si", 0.6667, 0.6667, 0.1474], ["Si", 0.8333, 0.0, 0.1474], ["Si", 0.6667, 0.1667, 0.1474], ["Si", 0.8333, 0.5, 0.1474], ["Si", 0.0, 0.8333, 0.1474], ["Si", 0.0, 0.3333, 0.1474], ["C", 1.0, 0.5, 0.1596], ["C", 0.1667, 0.8333, 0.1596], ["C", 0.0, 0.0, 0.1596], ["C", 0.1667, 0.3333, 0.1596], ["C", 0.3333, 0.6667, 0.1596], ["C", 0.3333, 0.1667, 0.1596], ["C", 0.5, 0.5, 0.1596], ["C", 0.6667, 0.8333, 0.1596], ["C", 0.5, 1.0, 0.1596], ["C", 0.6667, 0.3333, 0.1596], ["C", 0.8333, 0.6667, 0.1596], ["C", 0.8333, 0.1667, 0.1596], ["Si", 1.0, 0.5, 0.1965], ["Si", 0.1667, 0.8333, 0.1965], ["Si", 0.0, 0.0, 0.1965], ["Si", 0.1667, 0.3333, 0.1965], ["Si", 0.3333, 0.6667, 0.1965], ["Si", 0.3333, 0.1667, 0.1965], ["Si", 0.5, 0.5, 0.1965], ["Si", 0.6667, 0.8333, 0.1965], ["Si", 0.5, 1.0, 0.1965], ["Si", 0.6667, 0.3333, 0.1965], ["Si", 0.8333, 0.6667, 0.1965], ["Si", 0.8333, 0.1667, 0.1965], ["C", 0.1667, 0.6667, 0.2088], ["C", 0.3333, 0.0, 0.2088], ["C", 0.1667, 0.1667, 0.2088], ["C", 0.3333, 0.5, 0.2088], ["C", 0.5, 0.8333, 0.2088], ["C", 0.5, 0.3333, 0.2088], ["C", 0.6667, 0.6667, 0.2088], ["C", 0.8333, 0.0, 0.2088], ["C", 0.6667, 0.1667, 0.2088], ["C", 0.8333, 0.5, 0.2088], ["C", 0.0, 0.8333, 0.2088], ["C", 0.0, 0.3333, 0.2088], ["H", 0.1667, 0.6667, 0.2297], ["H", 0.3333, 0.0, 0.2297], ["H", 0.1667, 0.1667, 0.2297], ["H", 0.3333, 0.5, 0.2297], ["H", 0.5, 0.8333, 0.2297], ["H", 0.5, 0.3333, 0.2297], ["H", 0.6667, 0.6667, 0.2297], ["H", 0.8333, 0.0, 0.2297], ["H", 0.6667, 0.1667, 0.2297], ["H", 0.8333, 0.5, 0.2297], ["H", 0.0, 0.8333, 0.2297], ["H", 0.0, 0.3333, 0.2297], ["Sc", 0.4997, 0.0949, 0.7512], ["O", 0.8366, 0.7574, 0.6714], ["O", 0.3165, 0.4536, 0.8667], ["N", 0.489, 0.5189, 0.5693], ["Sc", 0.8009, 0.4737, 0.757], ["Sc", 0.2578, 0.6559, 0.6405], ["O", 0.8214, 0.4298, 0.8335], ["O", 0.4865, 0.9914, 0.9686], ["Sr", 0.8867, 0.0166, 0.6907], ["N", 0.3634, 0.1802, 0.5684], ["N", 0.1661, 0.4866, 0.9163], ["O", 0.4036, 0.8892, 0.7372], ["Sr", 0.7261, 0.8526, 0.8631], ["N", 0.5881, 0.4895, 0.6971], ["Sc", 0.7028, 0.5221, 0.8138], ["O", 0.4971, 0.3564, 0.8216], ["O", 0.4328, 0.6726, 0.6675], ["O", 0.0206, 0.9847, 0.5684], ["N", 0.8199, 0.1735, 0.5715], ["Sc", 0.4894, 0.339, 0.9434], ["O", 0.6471, 0.2162, 0.6208], ["O", 0.8195, 0.3175, 0.9222], ["O", 0.2247, 0.3458, 0.6803], ["O", 0.2038, 0.4575, 0.6235], ["Sr", 0.1781, 0.4802, 0.7634], ["O", 0.1876, 0.7133, 0.6735], ["N", 0.6866, 0.2646, 0.7342], ["Sc", 0.4124, 0.5226, 0.693], ["N", 0.569, 0.7016, 0.8956], ["Sc", 0.4432, 0.1565, 0.6361], ["Sc", 0.9836, 0.5202, 0.8065], ["O", 0.3437, 0.1718, 0.9678], ["O", 0.6814, 0.9876, 0.6642], ["N", 0.6882, 0.6913, 0.8264], ["Sr", 0.093, 0.8723, 0.6582], ["Sr", 0.9375, 0.6971, 0.5841], ["Sr", 0.4347, 0.8923, 0.6883], ["Sc", 0.3174, 0.8324, 0.9494], ["O", 0.2001, 0.6084, 0.8062], ["N", 0.6676, 0.4748, 0.9148], ["O", 0.6813, 0.7207, 0.6199], ["O", 0.63, 0.9373, 0.8253], ["O", 0.3335, 0.6687, 0.5676], ["Sr", 0.3371, 0.6909, 0.8883], ["Sc", 0.4861, 0.5261, 0.7573], ["Sc", 0.592, 0.8011, 0.6446], ["O", 0.4196, 0.3212, 0.6229], ["N", 0.4426, 0.7924, 0.6185], ["Sc", 0.1469, 0.2781, 0.6447], ["O", 0.7053, 0.8218, 0.7203], ["O", 0.4806, 0.1009, 0.7908], ["O", 0.3334, 0.6711, 0.9678], ["N", 0.6888, 0.3702, 0.5692], ["O", 0.6817, 0.0117, 0.7658], ["O", 0.9849, 0.4867, 0.9668], ["Sc", 0.6252, 0.3153, 0.6986], ["Sr", 0.6629, 0.043, 0.9352], ["Sr", 0.6842, 0.5307, 0.6493], ["Sc", 0.638, 0.1648, 0.5816], ["Sc", 0.9924, 0.3249, 0.9407], ["N", 0.1412, 0.3041, 0.5704], ["Sr", 0.964, 0.3899, 0.6013], ["O", 0.9927, 0.1651, 0.914], ["O", 0.842, 0.6573, 0.967], ["Sr", 0.6924, 0.7053, 0.9378], ["N", 0.9087, 0.3674, 0.7767], ["O", 0.0922, 0.9822, 0.7021], ["Sr", 0.399, 0.8471, 0.8002], ["N", 0.5107, 0.1444, 0.6723], ["N", 0.4975, 0.5027, 0.9648], ["Sc", 0.8295, 0.204, 0.7486], ["Sc", 0.198, 0.09, 0.5927], ["O", 0.4786, 0.9757, 0.5666], ["Sr", 0.1385, 0.8577, 0.7336], ["Sc", 0.5525, 0.8185, 0.744], ["Sc", 0.6897, 0.8308, 0.8004], ["O", 0.0874, 0.0865, 0.6276], ["O", 0.9479, 0.253, 0.6509], ["Sc", 0.8102, 0.4714, 0.9453], ["O", 0.4034, 0.8908, 0.9161], ["N", 0.5151, 0.704, 0.7782], ["Sc", 0.308, 0.8349, 0.5934], ["O", 0.0044, 0.534, 0.5655], ["O", 0.8982, 0.6305, 0.7296], ["Sr", 0.0307, 0.4431, 0.6905], ["O", 0.8405, 0.1719, 0.9678], ["O", 0.6772, 0.8629, 0.9673], ["N", 0.1528, 0.3234, 0.9657], ["N", 0.3403, 0.343, 0.9174], ["Sc", 0.1728, 0.3305, 0.8955], ["O", 0.6548, 0.3305, 0.9681], ["O", 0.6071, 0.4354, 0.7733], ["Sc", 0.7269, 0.1926, 0.6554], ["Sc", 0.3127, 0.4905, 0.9458], ["Sr", 0.802, 0.415, 0.8835], ["Sc", 0.4211, 0.2585, 0.7881], ["Sc", 0.7712, 0.6827, 0.707], ["O", 0.1706, 0.8418, 0.5659], ["Sc", 0.5516, 0.7171, 0.589], ["O", 0.9871, 0.239, 0.7238], ["O", 0.2886, 0.9908, 0.616], ["Sr", 0.2111, 0.218, 0.7222], ["Sr", 0.127, 0.0995, 0.9444], ["Sr", 0.709, 0.1842, 0.8107], ["Sr", 0.3862, 0.512, 0.8226], ["Sc", 0.287, 0.4726, 0.5867], ["O", 0.1617, 0.8545, 0.9673], ["O", 0.3174, 0.3708, 0.7778], ["N", 0.7076, 0.84, 0.5673], ["O", 0.8896, 0.6151, 0.7895], ["Sc", 0.4983, 0.4896, 0.8906], ["N", 0.372, 0.562, 0.7292], ["O", 0.3305, 0.1245, 0.7504], ["Sc", 0.5125, 0.3621, 0.5861], ["O", 0.1199, 0.6827, 0.6155], ["O", 0.7953, 0.3881, 0.6736], ["Sr", 0.8652, 0.0147, 0.599]]}, "structure_after_r2scan": {"lattice_angstrom": [[9.228, 5.328, 0.0], [-9.228, 5.328, 0.0], [0.0, 0.0, 51.248]], "sites_fractional": [["Si", 0.0027, 0.5062, 0.5352], ["Si", 0.1706, 0.8333, 0.5359], ["Si", 0.0044, 0.0009, 0.5356], ["Si", 0.1565, 0.3273, 0.5364], ["Si", 0.3362, 0.6658, 0.5347], ["Si", 0.3369, 0.1698, 0.5362], ["Si", 0.4955, 0.4988, 0.5354], ["Si", 0.6804, 0.8396, 0.5358], ["Si", 0.4947, 0.9919, 0.5351], ["Si", 0.6681, 0.3399, 0.5365], ["Si", 0.8298, 0.6655, 0.5239], ["Si", 0.8346, 0.1697, 0.537], ["C", 0.1712, 0.6698, 0.5228], ["C", 0.3324, 0.9996, 0.523], ["C", 0.1683, 0.1664, 0.5231], ["C", 0.3292, 0.497, 0.5229], ["C", 0.5049, 0.8318, 0.5231], ["C", 0.5017, 0.3363, 0.5228], ["C", 0.6629, 0.6655, 0.5215], ["C", 0.8408, 0.0061, 0.5228], ["C", 0.6632, 0.1662, 0.5244], ["C", 0.8339, 0.5, 0.5216], ["C", 0.0015, 0.832, 0.5228], ["C", 0.9968, 0.3363, 0.5228], ["Si", 0.1683, 0.6672, 0.4859], ["Si", 0.3334, 0.9999, 0.4861], ["Si", 0.1668, 0.1673, 0.4863], ["Si", 0.3317, 0.4985, 0.4861], ["Si", 0.5013, 0.8334, 0.4861], ["Si", 0.4996, 0.3331, 0.4861], ["Si", 0.6641, 0.6659, 0.4845], ["Si", 0.8351, 0.0026, 0.4862], ["Si", 0.6653, 0.1662, 0.4867], ["Si", 0.8328, 0.498, 0.4845], ["Si", 0.0019, 0.8346, 0.4847], ["Si", 0.9997, 0.3337, 0.4862], ["C", 0.1667, 0.5, 0.4734], ["C", 0.3333, 0.8333, 0.4734], ["C", 0.1667, 1.0, 0.4734], ["C", 0.3333, 0.3333, 0.4734], ["C", 0.5, 0.6667, 0.4734], ["C", 0.5, 0.1667, 0.4734], ["C", 0.6667, 0.5, 0.4734], ["C", 0.8333, 0.8333, 0.4734], ["C", 0.6667, 1.0, 0.4734], ["C", 0.8333, 0.3333, 0.4734], ["C", 0.0, 0.6667, 0.4734], ["C", 0.0, 0.1667, 0.4734], ["Si", 0.1667, 0.5, 0.4365], ["Si", 0.3333, 0.8333, 0.4365], ["Si", 0.1667, 1.0, 0.4365], ["Si", 0.3333, 0.3333, 0.4365], ["Si", 0.5, 0.6667, 0.4365], ["Si", 0.5, 0.1667, 0.4365], ["Si", 0.6667, 0.5, 0.4365], ["Si", 0.8333, 0.8333, 0.4365], ["Si", 0.6667, 1.0, 0.4365], ["Si", 0.8333, 0.3333, 0.4365], ["Si", 0.0, 0.6667, 0.4365], ["Si", 0.0, 0.1667, 0.4365], ["C", 0.1667, 0.6667, 0.4242], ["C", 0.3333, 0.0, 0.4242], ["C", 0.1667, 0.1667, 0.4242], ["C", 0.3333, 0.5, 0.4242], ["C", 0.5, 0.8333, 0.4242], ["C", 0.5, 0.3333, 0.4242], ["C", 0.6667, 0.6667, 0.4242], ["C", 0.8333, 0.0, 0.4242], ["C", 0.6667, 0.1667, 0.4242], ["C", 0.8333, 0.5, 0.4242], ["C", 0.0, 0.8333, 0.4242], ["C", 0.0, 0.3333, 0.4242], ["Si", 0.1667, 0.6667, 0.3873], ["Si", 0.3333, 0.0, 0.3873], ["Si", 0.1667, 0.1667, 0.3873], ["Si", 0.3333, 0.5, 0.3873], ["Si", 0.5, 0.8333, 0.3873], ["Si", 0.5, 0.3333, 0.3873], ["Si", 0.6667, 0.6667, 0.3873], ["Si", 0.8333, 0.0, 0.3873], ["Si", 0.6667, 0.1667, 0.3873], ["Si", 0.8333, 0.5, 0.3873], ["Si", 0.0, 0.8333, 0.3873], ["Si", 0.0, 0.3333, 0.3873], ["C", 1.0, 0.5, 0.3752], ["C", 0.1667, 0.8333, 0.3752], ["C", 0.0, 0.0, 0.3752], ["C", 0.1667, 0.3333, 0.3752], ["C", 0.3333, 0.6667, 0.3752], ["C", 0.3333, 0.1667, 0.3752], ["C", 0.5, 0.5, 0.3752], ["C", 0.6667, 0.8333, 0.3752], ["C", 0.5, 1.0, 0.3752], ["C", 0.6667, 0.3333, 0.3752], ["C", 0.8333, 0.6667, 0.3752], ["C", 0.8333, 0.1667, 0.3752], ["Si", 1.0, 0.5, 0.3382], ["Si", 0.1667, 0.8333, 0.3382], ["Si", 0.0, 0.0, 0.3382], ["Si", 0.1667, 0.3333, 0.3382], ["Si", 0.3333, 0.6667, 0.3382], ["Si", 0.3333, 0.1667, 0.3382], ["Si", 0.5, 0.5, 0.3382], ["Si", 0.6667, 0.8333, 0.3382], ["Si", 0.5, 1.0, 0.3382], ["Si", 0.6667, 0.3333, 0.3382], ["Si", 0.8333, 0.6667, 0.3382], ["Si", 0.8333, 0.1667, 0.3382], ["C", 0.1667, 0.6667, 0.3259], ["C", 0.3333, 0.0, 0.3259], ["C", 0.1667, 0.1667, 0.3259], ["C", 0.3333, 0.5, 0.3259], ["C", 0.5, 0.8333, 0.3259], ["C", 0.5, 0.3333, 0.3259], ["C", 0.6667, 0.6667, 0.3259], ["C", 0.8333, 0.0, 0.3259], ["C", 0.6667, 0.1667, 0.3259], ["C", 0.8333, 0.5, 0.3259], ["C", 0.0, 0.8333, 0.3259], ["C", 0.0, 0.3333, 0.3259], ["H", 0.1667, 0.6667, 0.305], ["H", 0.3333, 0.0, 0.305], ["H", 0.1667, 0.1667, 0.305], ["H", 0.3333, 0.5, 0.305], ["H", 0.5, 0.8333, 0.305], ["H", 0.5, 0.3333, 0.305], ["H", 0.6667, 0.6667, 0.305], ["H", 0.8333, 0.0, 0.305], ["H", 0.6667, 0.1667, 0.305], ["H", 0.8333, 0.5, 0.305], ["H", 0.0, 0.8333, 0.305], ["H", 0.0, 0.3333, 0.305], ["Si", 0.998, 0.4968, 0.9987], ["Si", 0.1655, 0.8367, 0.9991], ["Si", 0.9972, 0.9986, 0.0081], ["Si", 0.1632, 0.3324, 0.9986], ["Si", 0.3331, 0.6653, 1.0], ["Si", 0.3383, 0.1661, 0.0], ["Si", 0.4993, 0.5003, 0.998], ["Si", 0.6666, 0.8353, 0.9987], ["Si", 0.4979, 0.9973, 0.0002], ["Si", 0.6637, 0.3305, 0.0004], ["Si", 0.8305, 0.661, 0.9986], ["Si", 0.8357, 0.1695, 0.9994], ["C", 0.1647, 0.6674, 0.011], ["C", 0.3323, 0.9988, 0.0126], ["C", 0.1677, 0.1655, 0.0118], ["C", 0.3319, 0.4984, 0.0118], ["C", 0.4998, 0.8319, 0.0122], ["C", 0.4997, 0.3342, 0.0124], ["C", 0.6674, 0.6678, 0.011], ["C", 0.8318, 0.0011, 0.0127], ["C", 0.6659, 0.1646, 0.0118], ["C", 0.8324, 0.4978, 0.012], ["C", 0.9967, 0.83, 0.0119], ["C", 0.9998, 0.3337, 0.0124], ["Si", 0.1665, 0.6666, 0.0484], ["Si", 0.3337, 0.9996, 0.049], ["Si", 0.1676, 0.1674, 0.0496], ["Si", 0.3331, 0.5, 0.0485], ["Si", 0.4997, 0.8323, 0.0488], ["Si", 0.5003, 0.3338, 0.0489], ["Si", 0.666, 0.6661, 0.0482], ["Si", 0.8321, 0.0001, 0.0499], ["Si", 0.6666, 0.1667, 0.0488], ["Si", 0.8327, 0.4991, 0.0487], ["Si", 0.9992, 0.8316, 0.0497], ["Si", 0.0, 0.3343, 0.0488], ["C", 0.1667, 0.5, 0.0613], ["C", 0.3333, 0.8333, 0.0613], ["C", 0.1667, 1.0, 0.0613], ["C", 0.3333, 0.3333, 0.0613], ["C", 0.5, 0.6667, 0.0613], ["C", 0.5, 0.1667, 0.0613], ["C", 0.6667, 0.5, 0.0613], ["C", 0.8333, 0.8333, 0.0613], ["C", 0.6667, 1.0, 0.0613], ["C", 0.8333, 0.3333, 0.0613], ["C", 0.0, 0.6667, 0.0613], ["C", 0.0, 0.1667, 0.0613], ["Si", 0.1667, 0.5, 0.0983], ["Si", 0.3333, 0.8333, 0.0983], ["Si", 0.1667, 1.0, 0.0983], ["Si", 0.3333, 0.3333, 0.0983], ["Si", 0.5, 0.6667, 0.0983], ["Si", 0.5, 0.1667, 0.0983], ["Si", 0.6667, 0.5, 0.0983], ["Si", 0.8333, 0.8333, 0.0983], ["Si", 0.6667, 1.0, 0.0983], ["Si", 0.8333, 0.3333, 0.0983], ["Si", 0.0, 0.6667, 0.0983], ["Si", 0.0, 0.1667, 0.0983], ["C", 0.1667, 0.6667, 0.1106], ["C", 0.3333, 0.0, 0.1106], ["C", 0.1667, 0.1667, 0.1106], ["C", 0.3333, 0.5, 0.1106], ["C", 0.5, 0.8333, 0.1106], ["C", 0.5, 0.3333, 0.1106], ["C", 0.6667, 0.6667, 0.1106], ["C", 0.8333, 0.0, 0.1106], ["C", 0.6667, 0.1667, 0.1106], ["C", 0.8333, 0.5, 0.1106], ["C", 0.0, 0.8333, 0.1106], ["C", 0.0, 0.3333, 0.1106], ["Si", 0.1667, 0.6667, 0.1474], ["Si", 0.3333, 0.0, 0.1474], ["Si", 0.1667, 0.1667, 0.1474], ["Si", 0.3333, 0.5, 0.1474], ["Si", 0.5, 0.8333, 0.1474], ["Si", 0.5, 0.3333, 0.1474], ["Si", 0.6667, 0.6667, 0.1474], ["Si", 0.8333, 0.0, 0.1474], ["Si", 0.6667, 0.1667, 0.1474], ["Si", 0.8333, 0.5, 0.1474], ["Si", 0.0, 0.8333, 0.1474], ["Si", 0.0, 0.3333, 0.1474], ["C", 1.0, 0.5, 0.1596], ["C", 0.1667, 0.8333, 0.1596], ["C", 0.0, 0.0, 0.1596], ["C", 0.1667, 0.3333, 0.1596], ["C", 0.3333, 0.6667, 0.1596], ["C", 0.3333, 0.1667, 0.1596], ["C", 0.5, 0.5, 0.1596], ["C", 0.6667, 0.8333, 0.1596], ["C", 0.5, 1.0, 0.1596], ["C", 0.6667, 0.3333, 0.1596], ["C", 0.8333, 0.6667, 0.1596], ["C", 0.8333, 0.1667, 0.1596], ["Si", 1.0, 0.5, 0.1965], ["Si", 0.1667, 0.8333, 0.1965], ["Si", 0.0, 0.0, 0.1965], ["Si", 0.1667, 0.3333, 0.1965], ["Si", 0.3333, 0.6667, 0.1965], ["Si", 0.3333, 0.1667, 0.1965], ["Si", 0.5, 0.5, 0.1965], ["Si", 0.6667, 0.8333, 0.1965], ["Si", 0.5, 1.0, 0.1965], ["Si", 0.6667, 0.3333, 0.1965], ["Si", 0.8333, 0.6667, 0.1965], ["Si", 0.8333, 0.1667, 0.1965], ["C", 0.1667, 0.6667, 0.2088], ["C", 0.3333, 0.0, 0.2088], ["C", 0.1667, 0.1667, 0.2088], ["C", 0.3333, 0.5, 0.2088], ["C", 0.5, 0.8333, 0.2088], ["C", 0.5, 0.3333, 0.2088], ["C", 0.6667, 0.6667, 0.2088], ["C", 0.8333, 0.0, 0.2088], ["C", 0.6667, 0.1667, 0.2088], ["C", 0.8333, 0.5, 0.2088], ["C", 0.0, 0.8333, 0.2088], ["C", 0.0, 0.3333, 0.2088], ["H", 0.1667, 0.6667, 0.2297], ["H", 0.3333, 0.0, 0.2297], ["H", 0.1667, 0.1667, 0.2297], ["H", 0.3333, 0.5, 0.2297], ["H", 0.5, 0.8333, 0.2297], ["H", 0.5, 0.3333, 0.2297], ["H", 0.6667, 0.6667, 0.2297], ["H", 0.8333, 0.0, 0.2297], ["H", 0.6667, 0.1667, 0.2297], ["H", 0.8333, 0.5, 0.2297], ["H", 0.0, 0.8333, 0.2297], ["H", 0.0, 0.3333, 0.2297], ["Sc", 0.5273, 0.0339, 0.7503], ["O", 0.8473, 0.7158, 0.6699], ["O", 0.3197, 0.4216, 0.8662], ["N", 0.491, 0.5083, 0.569], ["Sc", 0.82, 0.42, 0.7563], ["Sc", 0.2882, 0.6209, 0.6423], ["O", 0.8307, 0.3659, 0.8327], ["O", 0.4854, 0.9865, 0.9684], ["Sr", 0.9129, 0.972, 0.6892], ["N", 0.3501, 0.1763, 0.5695], ["N", 0.1698, 0.4783, 0.9158], ["O", 0.4273, 0.8323, 0.7349], ["Sr", 0.7407, 0.8038, 0.8641], ["N", 0.6104, 0.4438, 0.6981], ["Sc", 0.7076, 0.4464, 0.8139], ["O", 0.4992, 0.2835, 0.82], ["O", 0.4648, 0.6333, 0.6673], ["O", 0.0238, 0.9817, 0.5671], ["N", 0.8255, 0.1709, 0.57], ["Sc", 0.4892, 0.3318, 0.9448], ["O", 0.6806, 0.1848, 0.6212], ["O", 0.8188, 0.3092, 0.9226], ["O", 0.2506, 0.3068, 0.6799], ["O", 0.2241, 0.4249, 0.6242], ["Sr", 0.1915, 0.4154, 0.7615], ["O", 0.2164, 0.679, 0.6762], ["N", 0.7134, 0.214, 0.7331], ["Sc", 0.4383, 0.4804, 0.693], ["N", 0.5665, 0.6853, 0.8957], ["Sc", 0.4756, 0.1263, 0.6366], ["Sc", 0.998, 0.4639, 0.8061], ["O", 0.3438, 0.1672, 0.9684], ["O", 0.7101, 0.945, 0.6627], ["N", 0.6925, 0.6123, 0.8299], ["Sr", 0.1122, 0.8229, 0.6547], ["Sr", 0.8782, 0.6757, 0.5805], ["Sr", 0.4735, 0.8565, 0.6871], ["Sc", 0.3174, 0.8281, 0.9494], ["O", 0.215, 0.5496, 0.8035], ["N", 0.6676, 0.4648, 0.9149], ["O", 0.7024, 0.6753, 0.6161], ["O", 0.6655, 0.8782, 0.8234], ["O", 0.3408, 0.6644, 0.5675], ["Sr", 0.3414, 0.6817, 0.888], ["Sc", 0.5065, 0.4662, 0.7569], ["Sc", 0.6259, 0.7571, 0.6441], ["O", 0.4778, 0.3078, 0.6271], ["N", 0.4666, 0.7609, 0.6196], ["Sc", 0.1709, 0.2423, 0.6438], ["O", 0.7347, 0.7794, 0.7199], ["O", 0.495, 0.0364, 0.79], ["O", 0.3329, 0.6672, 0.9676], ["N", 0.682, 0.3613, 0.57], ["O", 0.6864, 0.9641, 0.763], ["O", 0.9862, 0.4833, 0.9667], ["Sc", 0.6549, 0.274, 0.6985], ["Sr", 0.6652, 0.0361, 0.936], ["Sr", 0.7085, 0.4827, 0.6486], ["Sc", 0.6473, 0.1572, 0.5816], ["Sc", 0.994, 0.3199, 0.9409], ["N", 0.1329, 0.3175, 0.5692], ["Sr", 0.9801, 0.3894, 0.5995], ["O", 0.9945, 0.1564, 0.9145], ["O", 0.8413, 0.6532, 0.9669], ["Sr", 0.6905, 0.6993, 0.9383], ["N", 0.9244, 0.3113, 0.7763], ["O", 0.1179, 0.9343, 0.6982], ["Sr", 0.4281, 0.7841, 0.7983], ["N", 0.5444, 0.1061, 0.6722], ["N", 0.4981, 0.4996, 0.9649], ["Sc", 0.8506, 0.1501, 0.7477], ["Sc", 0.1991, 0.0215, 0.5907], ["O", 0.4809, 0.9712, 0.5673], ["Sr", 0.1717, 0.7908, 0.7248], ["Sc", 0.5707, 0.7558, 0.7426], ["Sc", 0.7179, 0.753, 0.8024], ["O", 0.1088, 0.0552, 0.6244], ["O", 0.9735, 0.2086, 0.6529], ["Sc", 0.812, 0.4675, 0.9452], ["O", 0.4018, 0.8813, 0.9157], ["N", 0.5498, 0.6456, 0.7783], ["Sc", 0.3186, 0.8036, 0.5949], ["O", 0.9949, 0.5359, 0.5659], ["O", 0.9192, 0.5782, 0.7285], ["Sr", 0.055, 0.3924, 0.6907], ["O", 0.8426, 0.1683, 0.9681], ["O", 0.681, 0.8603, 0.9676], ["N", 0.1542, 0.3199, 0.9659], ["N", 0.3392, 0.3308, 0.9186], ["Sc", 0.1739, 0.3173, 0.8959], ["O", 0.6566, 0.3281, 0.9682], ["O", 0.6227, 0.3707, 0.7726], ["Sc", 0.7551, 0.1531, 0.6553], ["Sc", 0.3139, 0.4861, 0.946], ["Sr", 0.7868, 0.3825, 0.883], ["Sc", 0.4334, 0.191, 0.7855], ["Sc", 0.7944, 0.6378, 0.7062], ["O", 0.1697, 0.8369, 0.5685], ["Sc", 0.5675, 0.7028, 0.5888], ["O", 0.0219, 0.1977, 0.725], ["O", 0.3152, 0.9631, 0.6171], ["Sr", 0.2413, 0.1628, 0.7201], ["Sr", 0.1266, 0.0937, 0.9457], ["Sr", 0.7266, 0.1211, 0.8094], ["Sr", 0.3942, 0.4435, 0.8228], ["Sc", 0.2915, 0.4678, 0.5858], ["O", 0.1622, 0.8512, 0.9673], ["O", 0.3312, 0.3065, 0.775], ["N", 0.7204, 0.8355, 0.5673], ["O", 0.8972, 0.5544, 0.7897], ["Sc", 0.4984, 0.4723, 0.8917], ["N", 0.4058, 0.5262, 0.7295], ["O", 0.3603, 0.0701, 0.7479], ["Sc", 0.5075, 0.349, 0.5878], ["O", 0.1535, 0.6545, 0.6184], ["O", 0.8248, 0.3497, 0.6737], ["Sr", 0.8891, 0.0289, 0.5974]]}, "definitions": "The barrier for holes is the channel's valence edge less the insulator's, and that for electrons is the insulator's conduction edge less the channel's. By our own rule, the glass's valence edge passes over one filled level for every 20 anions, which in oxides usually puts it 0.2 to 0.7 eV under the highest, and with nitrogen can put it further. Its conduction edge passes over up to as many empty levels that are spread over fewer than ten atoms.", "run_times": ["r²SCAN and HSE06 on the channel's crystal (8 atoms): 8 s on 16 vCPUs (Intel Xeon).", "melt, quench and vibrations of the glass with PET-MAD, 6 runs (107 atoms): 1,844 to 2,069 s each on 4 vCPUs (AMD EPYC).", "r²SCAN relaxation of the glass in the DFT code, 6 runs (107 atoms): 149 to 769 s each on 16 vCPUs (AMD EPYC, Intel Xeon).", "levels of the glass in the DFT code, once with HSE06 and twice with dielectric-dependent PBE0, 6 runs (107 atoms): 296 to 974 s each on 16 vCPUs (AMD EPYC, Intel Xeon).", "melt and quench of the insulator on the channel with PET-MAD, 10 runs (285 atoms): 711 to 4,258 s each on 16 vCPUs (AMD EPYC, Intel Xeon).", "r²SCAN relaxation of the stack in the DFT code, 10 runs (381 atoms): 263 to 419 s each on 16 vCPUs (AMD EPYC)."]}